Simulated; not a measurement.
{"formula": "Ca2GeS3", "space_group": "Immm", "property": "band gap", "method": {"name": "HSE06, without phonons or spin–orbit coupling, but for the values that name the coupling", "program": "dft", "known_error": "In our tests on 150 semiconductors to which it gave 1 to 4 eV, HSE06 missed the measured gap by 0.3 eV on average, and was up to about 1 eV too narrow in ionic ones."}, "notes": ["HSE06's band edges were sought on its k-mesh, at points where the ground state's bands lie at or near their edges, and where its own levels pointed to a narrower gap. So a place that symmetry doesn't fix is usually taken from those bands, and is only rough.", "Coordinates of k are in the reciprocal axes of the conventional cell."], "structure": {"cell": {"a": 3.977, "b": 5.61, "c": 11.949}, "sites": [["Ca", "4i", 0, 0, 0.3341], ["Ge", "2a", 0, 0, 0], ["S", "2d", 0.5, 0, 0.5], ["S", "4j", 0.5, 0, 0.1624]], "relaxed_in": "r²SCAN", "starting_structure": "a calculated one from the Alexandria database"}, "values": {"band_gap_eV": 2.18, "gap_type": "indirect", "valence_top_at": "near k = (0.14, 0.5, 0.47)", "conduction_bottom_at": "zone-boundary point k = (0.5, 0.5, 0)", "least_direct_gap_eV": 2.34, "least_direct_gap_at": "zone-boundary point k = (0.5, 0.5, 0)", "band_gap_with_spin_orbit_eV": 2.17}, "ground_state": {"method": "r²SCAN", "program": "dft", "energy_above_hull_meV_per_atom": 107, "band_gap_eV": 1.77, "magnetic_order": "none"}, "notes_on_the_results": {"notes": ["The gap with spin–orbit coupling is HSE06's, less the 0.01 eV that the coupling takes from the gap in r²SCAN on this structure."]}, "run_times": {"this_property": ["HSE06 single point with band energies (6 atoms, 72 k-points, bands at 6 k-points): 20 s on 16 vCPUs (AMD EPYC).", "r²SCAN+SOC single point with band energies (6 atoms, 64 k-points, with a search for the band edges over many further k-points): 16 s on 16 vCPUs (Intel Xeon).", "Together these used 9.6 vCPU-minutes.", "Of these, the runs added for a study of the band edges with spin–orbit coupling (methods run: r²SCAN+SOC) used 4.3 vCPU-minutes.", "A calculation may also rest on runs that weren't added for it."]}}